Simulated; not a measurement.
{"formula": "RuRhPt6", "space_group": "C2/m", "property": "magnetic ground state among collinear orders", "method": {"name": "r²SCAN", "program": "dft", "known_error": "On metals with no moment on V to Ni or in an f shell in our tests, it told rightly whether a magnet has a net moment or is an antiferromagnet in 4 of 7, gave moments to 7 of 18 that have no magnetic order, and made weak magnets' moments several times too large. Its competing phases and elements may have used any of our builds. Put on one zero, their energies agreed within 0.13 meV per atom in nine of ten, but about one magnetic run in fifty ended in another state."}, "notes": ["The moments are spins alone, and a site's is that within a sphere whose radius is about 0.4 of its atom's shortest bond.", "A label such as Pt1 counts that element's sites, in the structure's order.", "The values with spin–orbit coupling rest on a further run, with no atom moved and the spins started along c. All the others leave it out.", "The polarisation is averaged over about 0.1 eV.", "The magnetic orders were compared without spin–orbit coupling, which is strong on Ru, and can change which is lowest.", "r²SCAN can give a metal moments that are too large, or that the real one lacks, and can choose the wrong order."], "caution": "Some of these results are doubtful; see the notes after them.", "structure": {"cell": {"a": 8.772, "b": 3.899, "c": 7.795, "beta": 116.42}, "sites": [["Ru", "2a", 0, 0, 0], ["Rh", "2c", 0, 0, 0.5], ["Pt", "4i", 0.2498, 0, 0.8756], ["Pt", "4i", 0.2505, 0, 0.3746], ["Pt", "4i", 0.4989, 0, 0.7529]], "relaxed_in": "r²SCAN", "starting_structure": "a calculated one from the Alexandria database"}, "values": {"magnetic_order": "ferromagnetic", "kind_of_order_is_decided_in_this_method": true, "net_moment_μB_per_formula_unit": 2.74, "magnetisation_T": 0.27, "site_moments_μB": {"Ru": 1.11, "Rh": 0.6, "Pt1": 0.21, "Pt2": 0.24, "Pt3": 0.1}, "spin_polarisation_at_fermi_level_percent": 29, "with_spin_orbit": {"sizes_of_spin_moments_μB": {"Ru": 0.9, "Rh": 0.51, "Pt": {"from": 0.08, "to": 0.21}}, "net_spin_moment_μB_per_formula_unit": 2.29}, "without_it_on_the_same_k_points": {"sizes_of_spin_moments_μB": {"Ru": 1.05, "Rh": 0.56, "Pt": {"from": 0.08, "to": 0.24}}, "net_spin_moment_μB_per_formula_unit": 2.57}, "list_of_orders": [{"order": "parallel spins", "energy_meV_per_magnetic_atom": 0}, {"order": "spins opposed in none of the Ru–Ru pairs at 3.90 Å, all at 4.80 Å and all at 7.31 Å (0.1 μB on Rh)", "energy_meV_per_magnetic_atom": 12.6}, {"order": "spins opposed in none of the Ru–Ru pairs at 3.90 Å, half of the Rh–Ru pairs at 3.90 Å, none of the Ru–Ru pairs at 4.80 Å and half at 7.31 Å (0.4 μB on Rh)", "energy_meV_per_magnetic_atom": 14.0}, {"order": "spins opposed in all of the Ru–Ru pairs at 3.90 Å, half at 4.80 Å and half at 7.31 Å (0.1 μB on Rh)", "energy_meV_per_magnetic_atom": 17.7}]}, "ground_state": {"method": "r²SCAN", "program": "dft", "energy_above_hull_meV_per_atom": 16}, "notes_on_the_results": {"notes": ["By their coarse meshes of k-points, the list's energies can be several meV off.", "This is the lowest state found from 12 collinear starts. The list's distances and energies, per Ru or Rh atom, are from rougher runs with fewer k-points, on the structure relaxed from parallel spins. With the two compared states relaxed and with the full k-points, the best other state lies 10.1 meV per Ru or Rh atom higher. The list leaves out further states, from +14.6 up."]}}